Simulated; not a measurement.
{"formula": "Cs2AgSbCl6", "space_group": "Fm-3m", "property": "the gap and the moments in a hybrid functional", "method": {"name": "a hybrid functional, starting from the crystal as relaxed in r²SCAN+rVV10", "program": "dft", "settings": {"hybrid": "r2SCANh"}, "run_in": "r²SCANh", "as_run": ["The DFT code calculated the crystal as relaxed in r²SCAN+rVV10, with no atom moved, in r²SCANh, which has 10% exact exchange at every range, with the rest of exchange and correlation from r²SCAN."], "in_general": "Bands and any moments are made self-consistent in the hybrid from the ground state's magnetic order, with atoms held and without spin–orbit coupling. The less a crystal screens, the more exact exchange it needs. In our tests against 125 nonmagnetic solids' measured gaps, HSE06 was mostly nearer where PBE0 gave under 5 eV, which averaged 0.5 too wide. PBE0 was nearer above. Beyond 6.5 eV both fell short. The DFT code gives the levels and the moments, and our own scripts find the band edges among them."}, "notes": ["The DFT code calculated the crystal as relaxed in r²SCAN+rVV10, with no atom moved, in r²SCANh, which has 10% exact exchange at every range, with the rest of exchange and correlation from r²SCAN."], "values": {"band_gap_by_r²SCANh_in_eV": 2.14}, "structure": {"cell": {"a": 10.616}, "sites": [["Cs", "8c", 0.25, 0.25, 0.25], ["Ag", "4a", 0, 0, 0], ["Sb", "4b", 0.5, 0.5, 0.5], ["Cl", "24e", 0.2512, 0, 0]], "relaxed_in": "r²SCAN+rVV10", "starting_structure": "a measured one from the Crystallography Open Database"}, "notes_on_the_results": {"notes": ["Band gap (r²SCANh): 2.14 eV, indirect, from X to L. The least direct gap is 3.25 eV, at a point near k = (0.78, 0.44, 0.22). r²SCAN+rVV10's own gap is 1.56 eV, and its least direct gap is 2.65 eV. Here k is in the reciprocal axes of the conventional cell."]}, "run_times": {"this_calculation": ["r²SCANh single point with band energies (10 atoms, 3×3×3 k-mesh, bands at 4 k-points): 20 s on 16 vCPUs (Intel Xeon)."]}}